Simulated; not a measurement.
{"formula": "C4H6N4O2", "space_group": "Cmcm", "property": "lattice thermal conductivity", "of": {"temperature_K": 600}, "method": {"name": "the phonons' Boltzmann equation with three-phonon, four-phonon and isotope scattering, and wave-like tunnelling between branches, on forces from r²SCAN+rVV10", "program": "The DFT code, phono3py 4.13 and FourPhonon 1.3, with our own scripts for the force constants", "known_error": "In our tests near 300 K, some in PBEsol, crystals that were too anharmonic for this method or had imaginary modes came out at 0.3 to 4 times the measured value."}, "notes": ["An element's sites are numbered in the order in which the structure lists them.", "Wavevectors q are in the reciprocal axes of the conventional cell.", "The remaining notes are on the crystal's structure and ground state.", "In a crystal of molecules, the gap in r²SCAN+rVV10 was typically 35 to 45% narrower than by G₀W₀ in our tests."], "caution": "Some of these results are doubtful; see the notes after them.", "structure": {"cell": {"a": 7.403, "b": 6.997, "c": 10.548}, "sites": [["C", "8f", 0, 0.2019, 0.0679], ["C", "8g", 0.1057, 0.0508, 0.25], ["H", "8g", 0.1655, 0.9088, 0.25], ["H", "16h", 0.2231, 0.3377, 0.5974], ["O", "8f", 0, 0.2801, 0.5381], ["N", "16h", 0.1493, 0.1519, 0.1345]], "relaxed_in": "r²SCAN+rVV10", "starting_structure": "a measured one from the Crystallography Open Database"}, "values": {"conductivity_W_per_m_K": null}, "ground_state": {"method": "r²SCAN+rVV10", "program": "dft", "energy_above_hull_meV_per_atom": 77, "magnetic_order": "none"}, "notes_on_the_results": {"notes": ["The conductivity isn't settled, since at 600 K the calculated widths of its phonons are on average 51.4% of their frequencies, counting none as over 100%, and we trust this perturbation theory only up to 8%. Without four-phonon scattering, whose calculated rates are unsure once they are so high, the mean width would be 11.0%. The fitted force constants give no imaginary phonon.", "Much of the heat would pass by tunnelling between modes, which this method overestimates in a crystal of weakly bound layers, chains or molecules. The solution itself came to 2.89 W/(m K), as a mean over directions. That and the figures below may be far off, and count as no values. In our tests, crystals that were too anharmonic mostly came out at 0.4 to 0.9 times their measured conductivities, but CuI at 4 times. The force constants were fitted to the forces in 46 randomly displaced supercells, with Born charges found by perturbation theory with r²SCAN.", "By direction, the solution came to 3.57 W/(m K) along a, 2.09 along b and 3.01 along c. The lowest isn't settled, since much of it is tunnelling between modes, which this method overestimates across weakly bound layers or chains. The middle principal value, 3.01, may be too high, since 96% of it is tunnelling between modes, which this method overestimates across weakly bound chains or molecules.", "The heat capacity is 2.98 MJ/(m³ K). In displacements as large as classical thermal motion's, the cubic forces are 17% of the harmonic ones. The strongest bonds set that figure, which says little of a loosely held atom. Over all the modes, most of which carry little heat, the phonons' widths are on average 51.4% of their frequencies, and would be 11.0% without four-phonon scattering. Four-phonon collisions make 59% of the scattering of those that carry the heat.", "Half of the heat is carried by phonons below 153 cm⁻¹, and nine tenths below 661, in a spectrum that reaches 3347 and whose widest gap runs from 1783 to 3104. Half is carried by free paths of over 0.41 nm, in modes that hold 2.6% of the heat capacity. Half is carried by phonons that are faster than 2.1 km/s, and half by those that live longer than 0.21 ps. These medians follow whichever modes still carry the heat, so more scattering can raise them.", "By frequency, in steps of 200 cm⁻¹ from zero, the shares of the heat are 63, 10, 17, 1, 0, 1, 1, 2 and 5%. By branch, counted from the lowest at each wavevector, the first 6 carry 12, 11, 5, 7, 1 and 1%, and the other 90 together 63%.", "These are the 8 modes with the largest shares of the heat on this mesh of 150 wavevectors, each with its number of equivalent wavevectors, its frequency, speed and lifetime, and their joint share: branch 4 at q = (1/5, 2/5, 0), ×4, 71 cm⁻¹, 4.3 km/s, 0.46 ps, 4.4%; branch 1 at q = (0, 0, 1/3), ×2, 27 cm⁻¹, 2.5 km/s, 1.6 ps, 4.3%; branch 3 at q = (0, 1/5, 0), ×2, 29 cm⁻¹, 3.0 km/s, 0.92 ps, 3.1%; branch 2 at q = (0, 1/5, 1/3), ×4, 35 cm⁻¹, 2.8 km/s, 0.40 ps, 2.1%; branch 2 at q = (0, 0, 1/3), ×2, 36 cm⁻¹, 3.3 km/s, 0.41 ps, 2.0%; branch 1 at q = (1/5, 0, 1/3), ×4, 28 cm⁻¹, 2.3 km/s, 0.53 ps, 1.9%; branch 1 at q = (1/5, 0, 0), ×2, 11 cm⁻¹, 2.2 km/s, 0.81 ps, 1.3%; branch 1 at q = (1/5, 1/5, 0), ×4, 25 cm⁻¹, 2.1 km/s, 0.48 ps, 1.3%. The modes nearest Γ also stand for the longer waves that the mesh misses, so their shares, and those of the lowest frequencies, depend on the mesh. The four-phonon rates are sampled at random, so the lifetime and share of a mode that is scattered mostly that way can be far off.", "It would be 12% higher without four-phonon scattering, the same with one isotope of each element, and the same by relaxation times, which treat every collision as resisting the flow. Tunnelling between modes gives 97% of it, or 2.8 W/(m K), which is left out of the shares of the heat above. In grains of 100 nm, whose walls scatter every phonon, it is 2.89 W/(m K), or 100% as much. That includes 2.8 W/(m K) of tunnelling, which was calculated again with the walls' scattering added to the modes' widths. Of the heat in those grains, tunnelling aside, half is carried below 153 cm⁻¹ and nine tenths below 674, and the lowest three branches carry 28%. Tunnelling isn't calculated again for the mean values without four-phonon scattering and with one isotope of each element, but is held at 2.8 W/(m K).", "By the fitted force constants, the lowest optical mode at Γ is 46 cm⁻¹, with 96% of its kinetic energy on N; and the lowest mode of the waves that double the cell, at the zone-boundary point q = (1, 0, 0), is 37 cm⁻¹, with 41% of its kinetic energy on O, 38% on N and 20% on C (20% on C1). Under 40 cm⁻¹ the fit can be off by tens of cm⁻¹, and can hide a weak instability. A mode can be low because its atoms are heavy, so these shares needn't show which atom is held most loosely.", "At 600 K its phonons are strongly damped. Heat then also shifts their frequencies, which is left out, and can change the value by a third or more. The widths and the four-phonon share may be too high, and the conductivity too low, since the crystal has stiff bonds, with phonons up to 3347 cm⁻¹, and where such bonds swing, as in a molecular ion, this method can overstate four-phonon scattering. Hydrogen's zero-point motion is large, and its effect on the force constants is left out. In our test, r²SCAN gave LiH 1.5 times its measured conductivity, and NaH 3 times a pressed pellet's.", "Its harmonic spectrum, by frozen waves, leaves it unsettled whether any mode is imaginary. The lowest came out at 21i cm⁻¹ at q = (1/2, 0, 0).", "The remaining notes are on the crystal's structure and ground state.", "Its volume ends 7% smaller and its cell's b ends 7% shorter than in the measured structure from which it began. The calculation leaves out thermal and zero-point expansion."]}, "run_times": {"this_property": ["Drawing of randomly displaced supercells: 2 s on 4 vCPUs (AMD EPYC).", "r²SCAN+rVV10 single point, 50 runs: from 6 s (96 atoms, 4 k-points) to 34 s (160 atoms, 4 k-points) on 16 vCPUs, summing to 11 min.", "r²SCAN DFPT permittivity and Born charges with their ground state (32 atoms, 48 k-points, further k-points of its own for the field's response): 31 s on 4 vCPUs (Intel Xeon 6975P-C).", "phono3py and FourPhonon, phonon Boltzmann transport with three-phonon scattering and randomly sampled four-phonon processes, after a fit of force constants to given forces (32 atoms, 150 three-phonon q-points): 9.1 min on 16 vCPUs (AMD EPYC).", "Together these used 5.5 vCPU-hours."]}}